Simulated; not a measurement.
{"formula": "Ba7SrTi8O24", "space_group": "I4mm", "property": "piezoelectric response", "method": {"name": "r²SCAN, from the Berry phases and stresses of strained cells, the Born charges and the vibrations at Γ, at 0 K", "program": "dft", "known_error": "In our tests of r²SCAN on three crystals like wurtzite, d₃₃ was 2 to 20% from the measured one, and a soft crystal's coefficients, or those whose electrons' and atoms' parts largely cancel, can be much further off."}, "notes": ["But for a few atoms, the crystal's cell is nearly 8 copies of a smaller one. The smaller cell's bands and phonon branches are folded into this one's zone, so a gap may be direct, or a state or mode lie at Γ, only by that folding.", "The remaining notes are on the crystal's structure and ground state.", "The gap in r²SCAN is typically 20 to 30% too narrow, by our tests."], "values": {"largest_longitudinal_e_C_per_m2": null, "largest_longitudinal_d_pC_per_N": null, "largest_shear_d_pC_per_N": null, "size_of_hydrostatic_d_pC_per_N": null, "largest_longitudinal_g_mV_m_per_N": null, "largest_thickness_coupling_k2_percent": null, "largest_shear_thickness_coupling_k2_percent": null, "largest_clamped_film_e31f_C_per_m2": null, "largest_harvesting_figure_GPa": null, "e_C_per_m2": null, "d_pC_per_N": null}, "structure": {"cell": {"a": 7.928, "c": 16.353}, "sites": [["Ba", "2a", 0, 0, 0], ["Ba", "2a", 0, 0, 0.2486], ["Ba", "2a", 0, 0, 0.4981], ["Ba", "4b", 0, 0.5, 0.2488], ["Ba", "4b", 0, 0.5, 0.499], ["Sr", "2a", 0, 0, 0.7528], ["Ti", "8c", 0.2482, 0.2482, 0.6292], ["Ti", "8c", 0.2489, 0.2489, 0.8774], ["O", "8c", 0.2455, 0.2455, 0.7406], ["O", "8c", 0.2494, 0.2494, 0.9894], ["O", "8d", 0.2466, 0, 0.8671], ["O", "8d", 0.2481, 0, 0.6189], ["O", "8d", 0.251, 0, 0.1201], ["O", "8d", 0.2511, 0, 0.3679]], "relaxed_in": "r²SCAN", "starting_structure": "an ordered model of a disordered alloy, made by putting other elements into a structure from the Materials Project or the Crystallography Open Database and relaxing it with the learned potential PET-OMat"}, "ground_state": {"method": "r²SCAN", "program": "dft", "energy_above_hull_meV_per_atom": 4, "magnetic_order": "none"}, "notes_on_the_results": {"notes": ["No reliable coefficients were found. A vibration at Γ is imaginary, at 118i cm⁻¹, so in r²SCAN the crystal would distort, unless zero-point motion or heat holds it. The response to a strain is given only at a minimum. That vibration's kinetic energy is 55% O and 45% Ti. Moving the atoms along the vibration at 118i cm⁻¹ would lower the space group to Cm, or further, depending on how its components are combined."]}, "run_times": {"this_property": ["r²SCAN DFPT Γ-point phonons, permittivity and Born charges with their ground state (40 atoms, 32 k-points, 32-point k-mesh for the density and further k-points of its own for the field's response): 7.0 min on 16 vCPUs (AMD EPYC)."]}}